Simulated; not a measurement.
{"formula": "Cu2Fe2Ge4O13", "space_group": "P2_1/m", "property": "surface energy and band edges", "of": {"face": "(0 1 0)", "termination": "half a plane of Cu, with Fe at 0.50 Å, 4 O at 0.65 Å, Ge4O5 at 2.11 Å, 4 O at 3.56 Å, Fe at 3.72 Å, 2 Cu at 4.24 Å and Fe at 4.77 Å beneath it as cut"}, "method": {"name": "r²SCAN+U (U = 2.5 eV on Fe) on a slab, with HSE06 for the band edges that are marked so", "program": "dft", "known_error": "Magnets with a gap are untested, and on ten faces of other crystals ionisation energies were on average 0.8 eV too low in r²SCAN and 0.4 eV off in HSE06, and up to 1.7 and 1.1 too low. No slab in those tests had a U."}, "notes": ["The slab was started in the crystal's magnetic order, and no other was tried at the face.", "The band edges are the crystal's own, and leave out the face's states in the gap.", "The moments are sizes, for each element's outermost atoms, however deep those lie. Each is within a sphere whose radius is about 0.4 of its atom's shortest bond, so a change in that bond at the face changes the value by that alone.", "The cut leaves half of one plane on each side, and a face that ends in a whole plane can have very different values.", "The cut breaks 6.8 Cu–O (1.93 to 1.95 Å) and 6.8 Fe–O (1.97 to 2.01 Å) bonds per nm², for the two new faces together.", "With a U, the d or f electrons at a face may have several states, and no other was sought.", "The slab is bare and stoichiometric. A learned potential (PET-OMat) chose its cut and starting positions, from which r²SCAN+U relaxed it, with its middle held. A reconstruction may have been missed.", "The remaining notes are on the crystal's structure and ground state.", "r²SCAN binds monovalent Cu in oxides too weakly against divalent Cu and the metal, by about 0.1 eV for each Cu atom in our test against measurement. So it makes Cu₂O unstable against CuO and Cu, though the real one is stable.", "r²SCAN+U can choose the wrong magnetic order, or give one to a crystal that really has none."], "caution": "Some of these results are doubtful; see the notes after them.", "values": {"surface_energy_J_per_m2": 1.0, "ionisation_energy_eV": 7.38, "electron_affinity_eV": 5.42, "ionisation_energy_hse06_eV": 8.64, "electron_affinity_hse06_eV": 4.9, "gap_at_face_eV": 1.56, "filled_surface_states_above_valence_top_eV": 0.4, "tensile_surface_stress_averaged_over_directions_N_per_m": 0.4, "outer_atoms_move_out_from_slab_middle_A": {"Cu": -1.09}, "moment_within_spheres_of_topmost_atoms_μB": {"Cu": 0.63, "Fe": 3.76}, "their_moment_within_spheres_in_the_crystal_μB": {"Cu": 0.67, "Fe": 3.99}}, "structure": {"cell": {"a": 4.882, "b": 8.542, "c": 12.124, "beta": 96.1}, "sites": [["Cu", "4f", 0.0434, 0.0032, 0.1259], ["Fe", "4f", 0.0474, 0.5617, 0.3759], ["Ge", "2e", 0.3939, 0.25, 0.4882], ["Ge", "2e", 0.5078, 0.25, 0.7608], ["Ge", "2e", 0.598, 0.25, 0.0053], ["Ge", "2e", 0.6655, 0.25, 0.2524], ["O", "2e", 0.2072, 0.25, 0.6684], ["O", "2e", 0.3569, 0.25, 0.8878], ["O", "2e", 0.4305, 0.25, 0.347], ["O", "2e", 0.4376, 0.25, 0.1278], ["O", "2e", 0.7193, 0.25, 0.5651], ["O", "4f", 0.1317, 0.5797, 0.743], ["O", "4f", 0.2005, 0.5815, 0.997], ["O", "4f", 0.2081, 0.0748, 0.4966], ["O", "4f", 0.2839, 0.5836, 0.2471]], "relaxed_in": "r²SCAN+U (U = 2.5 eV on Fe)", "starting_structure": "a measured one from the Crystallography Open Database", "slab": {"atoms": 252, "thickness_A": 25.6, "surface_cell": {"a": 9.76, "b": 12.12, "gamma": 83.9}}}, "ground_state": {"method": "r²SCAN+U", "program": "dft", "energy_above_hull_meV_per_atom": 35, "magnetic_order": "antiferromagnetic"}, "notes_on_the_results": {"notes": ["Relaxing forms new Cu–O bonds of 1.96 Å in place of severed ones.", "It moves Cu atoms by up to 1.4 Å, so the values are of a face that has rearranged, and may no longer end as it was cut.", "The remaining notes are on the crystal's structure and ground state.", "The crystal has moments on Cu, which has no U, and in our tests on such compounds the gap in r²SCAN+U was typically a third of HSE06's."]}, "run_times": {"this_property": ["The learned potential PET-OMat, first guess at the structure, which DFT may not use (84 atoms): 12 s on 4 vCPUs (Intel Xeon).", "The learned potential PET-OMat, screening and relaxations of candidate slabs, 5 runs: from 13 s (at most 96 atoms) to 13 min (at most 200 atoms, 6 faces) on 16 vCPUs, summing to 26 min.", "r²SCAN+U relaxation in a fixed cell, 6 runs (4 k-points, spin-polarised, cell with vacuum): from 2.2 min (84 atoms, 7 steps) to 8.7 min (252 atoms, 6 steps) on 16 vCPUs (AMD EPYC), summing to 37 min.", "r²SCAN+U single point, 12 runs (spin-polarised): from 36 s (84 atoms, 18 k-points) to 7.3 min (252 atoms, 6 k-points, cell with vacuum) on 16 vCPUs (AMD EPYC), summing to 34 min.", "r²SCAN+U single point with band energies, 5 runs (spin-polarised): from 26 s (84 atoms, 4 k-points, bands at 1 k-point) to 18 min (252 atoms, 6 k-points, bands at 14 k-points, cell with vacuum) on 16 vCPUs (AMD EPYC), summing to 46 min.", "HSE06 single point with band energies (84 atoms, 6 k-points, bands at 1 k-point, spin-polarised): 2.7 min on 32 vCPUs (AMD EPYC).", "HSE06 single point, 3 runs (spin-polarised, cell with vacuum): from 5.3 min (84 atoms, 4 k-points) to 10 min (168 atoms, 2 k-points) on 16 vCPUs (AMD EPYC), summing to 25 min.", "Together these used 46 vCPU-hours.", "These runs were for 3 cuts of its faces together."]}}